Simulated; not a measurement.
{"formula": "Sr3Pt7Cu2", "space_group": "R-3m", "property": "Bader charges", "method": {"name": "r²SCAN, with Bader's analysis of the density", "program": "our DFT code", "known_error": "In our tests on over 100 crystals, our DFT code's and VASP's mean charges of an element differed by 0.01 e in the median, and by about 0.3 e at most, in perchlorates, where our DFT code's match a calculation with all the electrons."}, "notes": ["Sites are numbered by element in the order of the structure's list, and are given only where an element's atoms differ by 0.05 e or more.", "A Bader charge is not an oxidation state: in a salt it's usually smaller, and in an alloy it also counts how the atoms share the space.", "Our own script averages the atoms' charges, and gives any maximum of the density on a bond between two like atoms of a non-metal or metalloid to those atoms.", "Electrons between the atoms, as in an electride, count as an atom's unless the density has a maximum there.", "The values leave out spin–orbit coupling."], "values": {"mean_charges_e": {"Sr": 1.41, "Pt": -0.66, "Cu": 0.2}, "charges_of_unlike_sites_e": {"Sr1": 1.45, "Sr2": 1.39}, "mean_basin_volumes_Å3": {"Sr": 16.8, "Pt": 21.2, "Cu": 12.6}}, "structure": {"cell": {"a": 5.479, "c": 25.862}, "sites": [["Sr", "3a", 0, 0, 0], ["Sr", "6c", 0, 0, 0.141], ["Pt", "3b", 0, 0, 0.5], ["Pt", "18h", 0.166, 0.834, 0.254], ["Cu", "6c", 0, 0, 0.333]], "relaxed_in": "r²SCAN", "starting_structure": "a calculated one from the Alexandria database"}, "ground_state": {"method": "r²SCAN", "program": "our DFT code", "energy_above_hull_meV_per_atom": 2, "magnetic_order": "none"}, "run_times": {"this_property": ["Our DFT code, r²SCAN single point with Bader charges (12 atoms, 500 k-points): 37 s on 4 vCPUs (AMD EPYC)."]}}